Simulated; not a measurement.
{"title": "A matched pair for the selective deposition of Ru: Ru(tmm)(CO)₃, with aniline as the inhibitor, on Cu(100) and on SiO₂", "precursor": "Ru(tmm)(CO)₃ [tricarbonyl(trimethylenemethane)ruthenium]", "inhibitor": "aniline", "series": ["Selective deposition: Ru(tmm)(CO)₃ [tricarbonyl(trimethylenemethane)ruthenium], after aniline, on two surfaces. The first is each member in turn, and the second is amorphous SiO₂ with 4.1 OH per nm²"], "method": "Plane-wave PAW DFT, on periodic slabs. Learned potentials quenched any glass and proposed the poses and paths, and r²SCAN+rVV10 refined the lowest, so it gives the structures, bond lengths and charges. The other functionals' energies are single points on those structures, with hybrids only where the slab has a gap. A lower pose or path may exist, and only a few sorts of first reaction were searched. On a layer those were up to three sorts at what is left of the surface, and one attack on the inhibitor.", "known_errors": "Such calculations failed our test of whether they predict a measured selectivity. A kinetic rule, which we fixed beforehand, turned their energies into a call of growth on one surface, on the other, or with no selectivity. It was right for 22 of 50 published cases (44%), where always saying “no selectivity” is right for 25. Of the 25 selective cases it got 6 and had 3 backwards, and it called 9 of the other 25 selective. Where all the functionals agreed it was right for 19 of 38. On 24 further cases it got 11, as does that same guess. This tests the slabs, the energies and that rule together, and says nothing of any one energy's accuracy. The simpler comparisons of rates that are given here weren't tested themselves, and neither they nor the methods' agreement should be read as a forecast of whether or where a film grows. Each surface is one small, ideal patch, which is taken to stay as it is. A rate is that of the most reactive site that was found, however scarce, so a face with few such sites can seem as reactive as one with many. Steps, grain boundaries, dirt, later reactions, the precursor's decomposition in the gas and the growth of nuclei are left out, so a ratio of first steps' rates isn't a film's selectivity. This method's transition states missed our check against measurements: r²SCAN+rVV10 put 18 of 19, mostly of small molecules on silicon and metals, lower against the gas than experiments do, and was off by 0.38 eV on average (76% of their mean size, or 3.7 decades in a rate at 250 °C), and rev-vdW-DF2 by 0.30 eV (59%). A second check judged r²SCAN+rVV10's mean errors by pass marks that we fixed beforehand. Its measurements are mostly of small molecules, and its desorptions mostly of weakly bound ones, near 200 K. The 55 free-energy barriers to desorption from metals were 22% off, mostly too high, which passes, but is no better than guessing one value for all (rev-vdW-DF2 was 30% off, mostly too low, and misses). Without Au and Ag r²SCAN+rVV10's error is 32%, which would miss. The 31 on bare oxides and graphite were 18% off, which passes (rev-vdW-DF2 was 29% off, and misses). The 20 prefactors of desorption were 1.5 decades off, mostly too high, which only just passes, but is no better than guessing one value for all. The 16 free-energy barriers to a first reaction on metals were 26% off, mostly too low, which misses (rev-vdW-DF2 was 26% off, mostly too low, and misses). The 14 free-energy barriers to a layer's decomposition on metals were 51% off, mostly too high, which misses, and is no better than guessing one value for all (rev-vdW-DF2 was 50% off, and misses). The worst was four times too high, in a perfect layer that left its fragments no free site, and 3 more layers gave no value. The 10 chances that a precursor reacts at a collision were 4.2 decades off, too high in 8, which misses, and is no better than guessing one value for all (rev-vdW-DF2 was 4.0 decades off, too high in 8, and misses). About half of those references are our estimates from the dose that saturates a face, whereas the calculation is for its best site. The 12 chances that H₂ or CH₄ reacts at a collision with a metal were 1.6 decades off, too high in 12, which passes (rev-vdW-DF2 was 1.0 decades off, too high in 10, and passes). The 43 full layers' densities were 27% off, which misses. On metals the outcome was right for 42 of 43 molecules that react on heating, and 18 of 27 that leave whole, which misses. Another 5 of its slowest cases hadn't ended. No rate was checked for a precursor of Mo, Ru or Hf, on a native oxide, or for any precursor on a layer. The SiO₂ slab isn't in its lowest form. The values here count from the slab as it was prepared, unless they say otherwise.", "definitions": "Energies are electronic ones, in eV, with no zero-point term. A binding energy, a top and a reaction energy count from the surface and the molecule apart, and are negative where they lie lower. A reaction's top is its highest saddle, or what stands in for one, and its products may lie higher still. Its barrier is that top above the whole molecule's bound state, as it's given. No barrier was searched between that state and the gas or a path's start, so the desorption barrier is taken as the binding's size. A reaction's values are those of the site where its path was followed, and its product may lie lower at another. A table of the fastest reaction's rates takes each method's own fastest at each temperature. But on a layer each reaction's way in from the gas was followed too, and gives the top where it's the harder step. A star marks what is bound to the surface, and ·H a molecule or ligand that has taken up a hydrogen.", "rates": {"about": "Rates are by transition-state theory, from each named method's energies on r²SCAN+rVV10's structures, with a value for each temperature. The spread is the range of the methods' logarithms. rev-vdW-DF2 and optB88-vdW are close kin, so their agreement shows little. Gases are ideal, with their translation, rigid rotation, symmetry number and spin. Calculated vibrations are r²SCAN+rVV10's harmonic ones, of the whole molecule and of the surface's light atoms that it engages. A small imaginary one counts as real, and any under 50 cm⁻¹ is raised to that. Estimated vibrations come from a rule of ours, which turns a gas's rigid motions into soft vibrations and is fitted to calculated ones, so their prefactors are only typical ones. On 919 calculated states, most of them outside that fit, it misses the free energy's thermal part by 12% on average (about 13-fold in a rate at 280 °C), and by far more with bulky ligands, so it's shifted to match a like calculated state where there is one. For a bulky precursor that is bonded or reacting on an insulator's layer, that shift instead comes from fits of ours to how tightly its structure is held, made on about 4,000 calculated states. With each face left out in turn, they miss those states' thermal part by 5% on average (about threefold in a rate at 250 °C). They're less sure in the most crowded states, and at a top that is no saddle. On a conductor's layer the same fits are used, and are less sure, since they were made on insulators. They're corrected there by half of their mean miss on the clean face, for that precursor or else for others. Every site is taken to cover 0.2 nm², to match the calculated one, to ignore its neighbours and to trap each molecule that strikes it while it's empty. Desorption follows from that by detailed balance. “At once” marks a constant over kT/h, about 10¹³ s⁻¹, where this theory fails and no spread is given. A reaction's rate is how fast an unreacted site is converted for good, if that were its only reaction. A product can fall back until its by-product leaves, or until a further step uses it up, which is assumed to take a second. Only the time that a site spends unreacted is counted, so a rate can exceed that step's. An H atom that splits off an arriving molecule on a metal is assumed not to return. The rate includes the wait for a molecule, so it can't exceed the collisions, and methods that all reach that limit may still differ on the barrier. Tunnelling, other conformers and a weakly bound molecule's free gliding are left out, so the spread isn't the whole error. These are single steps on an ideal face, and not rates of growth.", "celsius": [150, 250, 350], "pressures_Pa": {"precursor": 10, "inhibitor": 100}}, "surfaces": {"Cu(100)": {"is": "bare Cu(100)", "work_function_eV": {"r²SCAN+rVV10": 4.66}}, "SiO₂": {"is": "amorphous SiO₂ with 4.1 OH per nm²", "note": "This is one patch of 1.5 nm² of one glass, whose sites differ from each other and from other patches'. It has strained small rings, and hollows about 5 Å deep.", "its_form_here": "These are the values of another form of the surface, 0.02 eV below the prepared one in r²SCAN+rVV10, to which it relaxed once a molecule was taken off.", "slab's_band_edges_from_the_vacuum_eV": {"r²SCAN+rVV10": {"highest_filled": -7.92, "lowest_empty": -1.73}, "HSE06-D3(BJ)": {"highest_filled": -8.86, "lowest_empty": -1.55}}}}, "precursor_on_the_clean_surfaces": {"Cu(100)": {"cell": "1.01 nm², 64 atoms before the gas, 4×4 k-points and 540 eV", "doubts": ["Some of these results are doubtful; see the notes after them."], "whole_molecule": {"held_by": "6 bonds between its C and the face's Cu and 4 bonds between its Ru and the face's Cu", "shortest_distances_Å": {"its C to the face's Cu": 2.05, "its Ru to the face's Cu": 2.58}, "its_most_stretched_bond": "Ru–C, by 119%", "bader_charge_of_the_bound_molecule_e": -0.93, "binding_energy_eV": {"r²SCAN+rVV10": -2.06, "rev-vdW-DF2": -1.32, "optB88-vdW": -1.36, "spread": "0.74 eV (36%)"}, "vibrations": "calculated", "desorption": {"log10_prefactor_per_second_at_250_C": 17.4, "log10_rate_constant_per_second": {"r²SCAN+rVV10": [-7.3, -2.6, 0.6], "rev-vdW-DF2": [1.4, 4.5, 6.6], "optB88-vdW": [4.2, 6.3]}}}, "fastest_reaction_by_r²SCAN+rVV10_at_250_C": {"equation": "Ru(tmm)(CO)₃ → Ru(tmm)(CO)₂* + CO*", "doubts": ["Some of these results are doubtful; see the notes after them."], "sort": "scission of its Ru–CO bond", "lengths_at_its_top_Å": {"Ru–C, parting": 2.69}, "bader_charge_of_the_gas's_atoms_at_its_end_e": -0.61, "reaction_energy_eV": {"r²SCAN+rVV10": -2.16, "rev-vdW-DF2": -1.47, "optB88-vdW": -1.5, "spread": "0.69 eV (32%)"}, "vibrations": "calculated", "log10_prefactor_per_second_at_250_C": 12.6, "notes_on_the_results": {"doubts": ["By r²SCAN+rVV10 at 250 °C its product mostly falls back, so its rate rests on the assumed further step, and would be higher if that is quicker, as when its parts move apart on the metal or one of them desorbs.", "Its reaction energy is that of a lower form of the product, to which no way was calculated."]}}, "other_reactions": [{"equation": "Ru(tmm)(CO)₃ → C₇H₅O₃Ru* + H*, by C–H scission", "r²SCAN+rVV10": {"reaction_energy_eV": -0.92}}], "notes_on_the_results": {"doubts": ["The bound molecule has a bond far longer than in the gas (Ru–C, by 119%), so it's only loosely called whole. Its binding, and the barriers that count from it, are those of a molecule that has already opened or partly come apart."]}}, "SiO₂": {"cell": "1.45 nm², 101 atoms before the gas, 1×1 k-points and 540 eV", "whole_molecule": {"held_by": "1 hydrogen bond between its O and the face's H", "shortest_distances_Å": {"its O to the face's H": 2.04}, "bader_charge_of_the_bound_molecule_e": 0.04, "binding_energy_eV": {"r²SCAN+rVV10": -0.86, "rev-vdW-DF2": -0.73, "optB88-vdW": -1.06, "HSE06-D3(BJ)": -0.93, "ωB97M-V": -0.89, "spread": "0.33 eV (38%)"}, "vibrations": "calculated", "desorption": {"log10_prefactor_per_second_at_250_C": 17.6, "log10_rate_constant_per_second": {"r²SCAN+rVV10": [8.8, 10.5, 11.6], "rev-vdW-DF2": [10.3, 11.7, 12.7], "optB88-vdW": [6.3, 8.5, 9.9], "HSE06-D3(BJ)": [7.9, 9.8, 11.0], "ωB97M-V": [8.4, 11.4]}}}, "fastest_reaction_by_r²SCAN+rVV10_at_250_C": {"equation": "O–H* + Ru(tmm)(CO)₃ → O–Ru(CO)₃(tmm·H)*", "doubts": ["Some of these results are doubtful; see the notes after them."], "sort": "addition of the face's O–H to its tmm ligand and its Ru", "lengths_at_its_top_Å": {"O–H, parting": 1.51, "H–C, forming": 1.3, "Ru–O, forming": 3.41}, "bader_charge_of_the_gas's_atoms_at_its_end_e": 0.73, "reaction_energy_eV": {"r²SCAN+rVV10": -1.23, "rev-vdW-DF2": -1.05, "optB88-vdW": -1.39, "HSE06-D3(BJ)": -1.19, "ωB97M-V": -1.33, "spread": "0.34 eV (28%)"}, "vibrations": "calculated", "log10_prefactor_per_second_at_250_C": 12.0, "notes_on_the_results": {"doubts": ["By r²SCAN+rVV10 at 250 °C its product mostly falls back, so its rate rests on the assumed further step, and would be higher if that is quicker.", "Its reaction energy is that of a lower form of the product, to which no way was calculated."]}}, "other_reactions": [{"equation": "Ru(tmm)(CO)₃ → Ru(tmm)(CO)₂* + CO", "doubts": ["Some of these results are doubtful; see the notes after them."], "r²SCAN+rVV10": {"reaction_energy_with_the_by_product_in_the_gas_eV": 0.93}, "notes_on_the_results": {"doubts": ["Its saddle is very loose, or another motion's."]}}]}}, "inhibitor_on_the_clean_surfaces": {"Cu(100)": {"cell": "1.01 nm², 64 atoms before the gas, 4×4 k-points and 510 eV", "whole_molecule": {"held_by": "3 bonds between its C and the face's Cu and 1 bond between its N and the face's Cu", "shortest_distances_Å": {"its C to the face's Cu": 2.2, "its N to the face's Cu": 2.22}, "bader_charge_of_the_bound_molecule_e": -0.14, "binding_energy_eV": {"r²SCAN+rVV10": -1.43, "rev-vdW-DF2": -0.93, "optB88-vdW": -0.91, "spread": "0.52 eV (36%)"}, "vibrations": "calculated", "desorption": {"log10_prefactor_per_second_at_250_C": 17.7, "log10_rate_constant_per_second": {"r²SCAN+rVV10": [1.3, 4.4, 6.6], "rev-vdW-DF2": [7.2, 9.2, 10.6], "optB88-vdW": [7.5, 9.5, 10.8], "spread": [6.2, 5.1, 4.2]}}}, "fastest_reaction_by_r²SCAN+rVV10_at_250_C": {"equation": "aniline → NHPh* + H*, by N–H scission", "doubts": ["Some of these results are doubtful; see the notes after them."], "sort": "scission of its N–H bond", "lengths_at_its_top_Å": {"N–H, parting": 1.69}, "bader_charge_of_the_gas's_atoms_at_its_end_e": -0.92, "reaction_energy_eV": {"r²SCAN+rVV10": -1.32, "rev-vdW-DF2": -0.63, "optB88-vdW": -0.55, "spread": "0.77 eV (58%)"}, "vibrations": "calculated", "log10_prefactor_per_second_at_250_C": 12.9, "notes_on_the_results": {"doubts": ["By r²SCAN+rVV10 at 250 °C its H could return within a second, so its rate holds only if that H is carried off."]}}, "other_reactions": [{"equation": "aniline → C₆H₆N* + H*, by C–H scission", "r²SCAN+rVV10": {"reaction_energy_eV": -0.84}}]}, "SiO₂": {"cell": "1.45 nm², 101 atoms before the gas, 1×1 k-points and 540 eV", "whole_molecule": {"held_by": "1 hydrogen bond between its N and the face's H", "shortest_distances_Å": {"its N to the face's H": 1.73}, "bader_charge_of_the_bound_molecule_e": 0.11, "binding_energy_eV": {"r²SCAN+rVV10": -1.13, "rev-vdW-DF2": -1.03, "optB88-vdW": -1.3, "HSE06-D3(BJ)": -1.16, "ωB97M-V": -1.17, "spread": "0.27 eV (24%)"}, "vibrations": "calculated", "desorption": {"log10_prefactor_per_second_at_250_C": 17.4, "log10_rate_constant_per_second": {"r²SCAN+rVV10": [5.1, 7.5, 9.0], "rev-vdW-DF2": [6.3, 8.5, 9.9], "optB88-vdW": [3.1, 5.8, 7.7], "HSE06-D3(BJ)": [4.7, 7.2, 8.8], "ωB97M-V": [4.7, 7.1, 8.7], "spread": [3.2, 2.7, 2.2]}}}, "fastest_reaction_by_r²SCAN+rVV10_at_250_C": {"equation": "OH* + aniline → NHPh* + H₂O", "doubts": ["Some of these results are doubtful; see the notes after them."], "sort": "condensation of its N–H with the face's O–H group", "lengths_at_its_top_Å": {"N–H, parting": 1.34, "O–H, parting": 1.34, "Si–N, forming": 1.85, "H–O, forming": 1.18}, "desorption_barrier_of_the_by_product_eV": {"r²SCAN+rVV10": 0.5, "rev-vdW-DF2": 0.38, "optB88-vdW": 0.46, "HSE06-D3(BJ)": 0.39, "ωB97M-V": 0.47, "spread": "0.12 eV (24%)"}, "vibrations": "calculated", "log10_prefactor_per_second_at_250_C": 11.8, "notes_on_the_results": {"doubts": ["An approximate top stands in for its transition state, so its rate is rough.", "Its top is a saddle that a separate search of ours found, and wasn't converged again here."]}}, "other_reactions": [{"equation": "aniline → NHPh* + H*, by N–H scission, opening one of the face's Si–O bonds", "r²SCAN+rVV10": {"reaction_energy_eV": -0.46}, "notes_on_the_results": {"doubts": ["At 250 °C its product mostly falls back."]}}]}}, "inhibitor_layers": {"Cu(100)": {"form": "a layer of C₆H₆N from aniline, held by N–Cu and C–Cu bonds (aniline → C₆H₆N* + ½ H₂)", "molecules_in_the_cell": 4, "molecules_per_nm2": 3.9, "height_Å": 5.8, "bonds_to_the_face": {"N–Cu": {"for_each_molecule": 2.0, "mean_Å": 2.01}, "C–Cu": {"for_each_molecule": 0.2, "mean_Å": 2.32}}, "share_of_the_face_hidden_from_above": 0.94, "widest_opening_from_above_Å": 1.2, "widest_opening_with_one_missing_Å": 2.9, "energy_of_adding_the_first_eV": {"r²SCAN+rVV10": -0.98, "rev-vdW-DF2": -0.5, "optB88-vdW": -0.54, "spread": "0.48 eV (49%)"}}, "SiO₂": {"form": "a layer of C₆H₆N from aniline, held by N–Si bonds, in place of some of the face's OH (aniline + OH* → C₆H₆N* + H₂O)", "molecules_in_the_cell": 5, "molecules_per_nm2": 3.4, "height_Å": 3.9, "bonds_to_the_face": {"N–Si": {"mean_Å": 1.7}}, "hydrogen_bonds": {"the face's O–H to its N": {"for_each_molecule": 0.2, "mean_Å": 1.78}, "its N–H to the face's O": {"for_each_molecule": 0.2, "mean_Å": 2.17}}, "share_of_the_face_hidden_from_above": 0.81, "widest_opening_from_above_Å": 3.2, "widest_opening_with_one_missing_Å": 4.3, "energy_of_adding_the_first_eV": {"r²SCAN+rVV10": 0.11, "rev-vdW-DF2": 0.12, "optB88-vdW": -0.07, "HSE06-D3(BJ)": -0.05, "ωB97M-V": 0.0, "spread": "0.19 eV (173%)"}, "notes_on_the_results": {"doubts": ["By r²SCAN+rVV10 this form wouldn't be taken up in 100 s at 100 Pa and then stay for a second, between 100 and 300 °C, so the layer may not form.", "At 200 °C, with the inhibitor at 100 Pa and what it gives off at 0.1 Pa, this layer's free energy is about 0.4 eV a cell above that of a layer of 1 molecule, by r²SCAN+rVV10 and a lone molecule's thermal terms. So it would fill only with more of the inhibitor, or less of that gas."]}}}, "precursor_on_a_full_layer": {"Cu(100)": {"cell": "1.01 nm², with 116 atoms in the slab and its layer, 2×2 k-points and a cutoff of 540 eV", "not_searched": ["No attack on the inhibitor was searched, since none of the usual sorts suits it and this precursor.", "The clean face's reaction Ru(tmm)(CO)₃ → C₇H₅O₃Ru* + H*, by C–H scission wasn't searched here."], "whole_molecule": {"held_by": "no bond or hydrogen bond, going by distances", "shortest_distances_Å": {"its O to an inhibitor's C": 2.98}, "height_of_its_Ru_above_the_undisturbed_layer's_highest_heavy_atom_Å": 1.7, "bader_charge_of_the_bound_molecule_e": -0.04, "binding_energy_eV": {"r²SCAN+rVV10": -0.63, "rev-vdW-DF2": -0.51, "optB88-vdW": -0.78, "spread": "0.27 eV (43%)"}, "vibrations": "estimated", "desorption": {"log10_prefactor_per_second_at_250_C": 17.6, "log10_rate_constant_per_second": {"r²SCAN+rVV10": [11.4, 12.6, "at once"], "rev-vdW-DF2": [12.8, "at once", "at once"], "optB88-vdW": [9.6, 11.1, 12.1], "spread": [3.2, null, null]}}}}, "SiO₂": "It wasn't calculated, since this layer isn't shown to stay at any of these temperatures, by any of the methods."}, "precursor_on_a_layer_with_one_molecule_missing": {"Cu(100)": {"cell": "1.01 nm², with 103 atoms in the slab and its layer, 2×2 k-points and a cutoff of 540 eV", "not_searched": ["No attack on the inhibitor was searched, since none of the usual sorts suits it and this precursor.", "The clean face's reaction Ru(tmm)(CO)₃ → C₇H₅O₃Ru* + H*, by C–H scission wasn't searched here."], "whole_molecule": {"held_by": "no bond or hydrogen bond, going by distances", "shortest_distances_Å": {"its H to an inhibitor's C": 2.58}, "height_of_its_Ru_above_the_undisturbed_layer's_highest_heavy_atom_Å": 0.9, "bader_charge_of_the_bound_molecule_e": -0.03, "binding_energy_eV": {"r²SCAN+rVV10": -0.66, "rev-vdW-DF2": -0.58, "optB88-vdW": -0.83, "spread": "0.25 eV (38%)"}, "vibrations": "estimated", "desorption": {"log10_prefactor_per_second_at_250_C": 17.6, "log10_rate_constant_per_second": {"r²SCAN+rVV10": [11.0, 12.3, "at once"], "rev-vdW-DF2": [12.0, "at once", "at once"], "optB88-vdW": [9.0, 10.7, 11.7], "spread": [3.0, null, null]}}}, "fastest_reaction_by_r²SCAN+rVV10_at_250_C": {"equation": "Ru(tmm)(CO)₃ → Ru(tmm)(CO)₂* + CO*", "doubts": ["Some of these results are doubtful; see the notes after them."], "sort": "scission of its Ru–CO bond", "lengths_at_its_top_Å": {"Ru–C, parting": 2.59}, "reaction_energy_eV": {"r²SCAN+rVV10": -0.17, "rev-vdW-DF2": 0.2, "optB88-vdW": -0.1, "spread": "0.37 eV (218%)"}, "vibrations": "estimated", "log10_prefactor_per_second_at_250_C": 10.9, "notes_on_the_results": {"doubts": ["By r²SCAN+rVV10 at 250 °C its product mostly falls back, so its rate rests on the assumed further step, and would be higher if that is quicker, as when its parts move apart on the metal or one of them desorbs.", "Its saddle wasn't followed down to the reactants and the products.", "The search moved inhibitors by up to 3.8 Å across the face, and the energies include that. No barrier to those moves was calculated, so the layer may block more than this shows."]}}}, "SiO₂": "It wasn't calculated, since this layer isn't shown to stay at any of these temperatures, by any of the methods."}, "comparison": {"about": "These are calculated steps on ideal slabs, and no forecast of whether or where a film grows, even where the methods agree. A rule that we built on such steps called 22 of 50 published cases of selective deposition rightly (44%), where always saying “no selectivity” gets 25. What follows comes from the same states as the rates above. The precursor's uptake is how often an empty site gains it for at least a second. Where the bound molecule stays that long, every collision is assumed to count, less any that a calculated saddle before that state turns back. Otherwise it's the collisions times the chance of its likeliest reaction that leaves its central atom there. It has a range where a product can fall back or carry that atom off, or where the whole molecule, if it ignored its neighbours, would fill most sites but leaves within a second, as the further step that uses that state up takes a second or no time. Where r²SCAN+rVV10 has a by-product leave within that second, its calculated exit is the further step, and gives no range. By our own criterion the inhibitor stays where a lone molecule takes the layer's form within 100 s at 100 Pa, and then can't return to the gas within a second. A form that loses an H to a metal, or an acidic one to a bare metallic nitride's N or a metal's adsorbed O (whose hop to the metal is assumed), stays instead unless it's over 0.2 eV uphill in free energy, with that H adsorbed or gone as H₂ at 0.1 Pa, and always where we lack the H's energy. The layer is then taken to be complete, unless heat removes one of its molecules, or takes one over the top of a scission on a metal (other than a β hydrogen's), within a second, which may only thin it, and the precursor then has no rate. Nor has it where a form that wouldn't last crosses such a top, or loses one of two fragments other than H, sooner than it returns to the gas. Otherwise, where no form stays the surface is taken to be clean, though a few molecules may still break there, and where only another form does, whose layer wasn't calculated, the precursor has no rate. A layer is full by our own cut-off on what a further molecule gains, and a missing molecule's site is as it was before the inhibitor came. Further bonds, cross-links and reactions of a molecule's leftover ligands are left out, and only a few sorts of loss were searched. A form that has given off a by-product is assumed not to return, though on a hydroxylated oxide it might, by taking a neighbouring OH's proton.", "the_inhibitor's_fate": {"Cu(100)": {"note": "These leave out its decomposition, which has no calculated rate.", "r²SCAN+rVV10": ["stays unless it decomposes", "stays unless it decomposes", "stays unless it decomposes"], "rev-vdW-DF2": ["stays unless it decomposes", "stays unless it decomposes", "stays only if its by-product can't return"], "optB88-vdW": ["stays unless it decomposes", "stays unless it decomposes", "stays unless it decomposes"]}, "SiO₂": {"r²SCAN+rVV10": ["reacts too slowly to stay", "reacts too slowly to stay", "reacts too slowly to stay"], "rev-vdW-DF2": ["reacts too slowly to stay", "reacts too slowly to stay", "reacts too slowly to stay"], "optB88-vdW": ["reacts too slowly to stay", "reacts too slowly to stay", "reacts too slowly to stay"], "HSE06-D3(BJ)": ["reacts too slowly to stay", "reacts too slowly to stay", "reacts too slowly to stay"], "ωB97M-V": ["reacts too slowly to stay", "reacts too slowly to stay", "reacts too slowly to stay"]}}, "log10_of_the_precursor's_uptake_on_Cu(100)_over_that_on_SiO₂": {"without the inhibitor": {"r²SCAN+rVV10": [7.6, 8.0, "6.8 to 9.4"], "rev-vdW-DF2": [8.3, "4.9 to 9.3", "2.3 to 10.2"], "optB88-vdW": [4.3, "1.9 to 5.9", "-0.2 to 7.3"], "spread": [4.0, 6.1, 7.0]}}, "at_250_C": {"the inhibitor": "By r²SCAN+rVV10, on Cu(100) the inhibitor stays unless it decomposes, and on SiO₂ it reacts too slowly to stay. On Cu(100) the layer's form lasts only if the H that it loses is carried off. On Cu(100) no rate is given for the layer's loss by heat or H₂. On SiO₂ the inhibitor would react in about 10^4.9 s, so a longer dose or a slightly lower barrier would leave some of it. On SiO₂ the inhibitor's own barrier is rough, as its top is no saddle.", "without the inhibitor": "By r²SCAN+rVV10, on Cu(100) the precursor binds by 2.1 eV and stays, and is assumed to be taken up at every collision, which is an upper limit, as any barrier on its way in is left out. On Cu(100) its bound state already has a bond far longer than in the gas, and so is partly reacted. On SiO₂ the precursor is taken up by reacting (O–H* + Ru(tmm)(CO)₃ → O–Ru(CO)₃(tmm·H)*), at about 10^-4 s⁻¹. Its calculated uptake is at least tenfold faster on Cu(100) by all 3 methods."}}, "run_times": {"about": "Measured hours of all the calculations that this pair draws on, most of which other records share. A card is a GPU.", "programs": ["dft", "dft", "PET-MAD-S 1.6.0", "dft-python", "simple-dftd3 1.7"], "r²SCAN+rVV10": {"core_hours": 1334.97}, "rev-vdW-DF2": {"core_hours": 107.0}, "optB88-vdW": {"core_hours": 137.06}, "HSE06-D3(BJ)": {"core_hours": 3.92, "card_hours": 0.13}, "ωB97M-V": {"core_hours": 11.46, "card_hours": 0.27}, "searches, and other runs": {"core_hours": 467.79, "card_hours": 0.23}}}